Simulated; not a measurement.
{"material": "amorphous SiO₂/largely crystalline HfO₂ with an oxide layer of 75% Zr and 25% Dy", "family": "dipole layers between amorphous silica and largely crystalline hafnia", "design": {"dopant": "Dy", "codopant": "Zr", "share": 75}, "added_cations_1e14_per_cm2": {"Dy": 1.81, "Zr": 5.44}, "method": "Learned potentials made this structure. NEP89 quenched the two films, and PET-MAD relaxed them, and then, with every mass set to 25 u, melted the middle of the stack at 5000 K, held it at 3200 K for 4.5 ps, cooled it to 1400 K in 9 ps and then to 100 K, and relaxed it. r²SCAN in our DFT code at 500 eV (PAW, Γ point, dipole correction) then relaxed it for up to 12 steps, towards 0.12 eV/Å. Atoms tagged 0 stayed where the potentials put them, and those tagged 2 moved as one body. The undoped stacks' and crystalline oxides' values were calculated beforehand in our DFT code, with the same PAW files. A threshold shift is the vacuum step of a blank, which is the same stack with a layer of HfO₂, less this stack's. The learned potential is poor for open 4f shells, so it melted Y in place of Dy, and only the DFT relaxation tells the two apart. There Dy is trivalent, with its 4f electrons held in the core, so their levels are left out of the gap.", "check_against_measurements": "This method missed its check: for six elements, differences between mean shifts were 0.32 V off, where 0.25 was allowed and predicting no change gives 0.44. That supports a large change's direction, and not its size. The other quantities are unchecked. Measured with Dy alone, in other stacks: about −0.25 V from a 1 nm cap, of which an unknown share reached the interface (Van Elshocht et al., Journal of Vacuum Science and Technology B 27, 209, 2009). No measured shift was compared for Zr.", "limits": "There is no silicon channel, gate metal or fixed charge, and the layer was put at the interface by hand. The potentials have no explicit long-range electrostatics. PET-MAD's energies favour large dipoles more than r²SCAN's do, so it probably exaggerates differences between layers. The slab's free faces can set its gap. The melt's height is fixed by an assumed volume for each oxide, which the added thickness mostly repeats.", "note": "This is one small glass. Its step scatters from glass to glass by 0.6 to 1.2 V, depending on the layer, so only the mean of many is a prediction. A state's shares are as our DFT code divides it among the atoms, and another division would give other shares.", "caution": "Some of these results are doubtful; see the notes after them.", "zero_of_the_shifts": "The blank only adds HfO₂ to HfO₂, which should shift nothing, yet its vacuum step lies 0.26 ± 0.05 V from that of the stack with no layer, for an unknown cause. So the zero of these shifts is unsure by about that much, and those from the blank were mostly more negative than the measured ones. This layer's mean shift is negative from the blank and positive from the stack with no layer, so the calculation doesn't show which way it moves a threshold.", "threshold_shift_of_all_cells_V": {"mean": -0.199, "standard_error": 0.063, "cells": 128, "mean_from_the_stack_with_no_layer": 0.065}, "r2SCAN": {"vacuum_step_hafnia_less_silica_eV": -1.214, "slab_gap_eV": 3.915, "highest_filled_state_shares": {"O": 0.96, "Si": 0.0, "Hf": 0.04, "Zr": 0.0, "Dy": 0.0}, "lowest_empty_state_shares": {"O": 0.35, "Si": 0.02, "Hf": 0.08, "Zr": 0.47, "Dy": 0.09}, "threshold_shift_V": -0.379, "largest_force_left_eV_per_angstrom": 0.099, "dopants": {"Dy": {"effective_coordination_number": 4.51, "oxygen_bond_angstrom": 2.206, "share_of_its_oxygens_on_Si": 0.6, "share_of_its_oxygens_on_Hf": 0.3}, "Zr": {"effective_coordination_number": 5.03, "oxygen_bond_angstrom": 2.07, "share_of_its_oxygens_on_Si": 0.45, "share_of_its_oxygens_on_Hf": 0.55}}, "Si_O_Si_bridges": 38, "oxygens_on_one_Si": 20, "O_O_bonds": 0}, "structure_from_the_learned_potentials": {"cell_angstrom": [10.5, 10.5, 29.0], "elements": "O O O Si O O Si O O Si Si Si O O Si Si O Si O Si O Si Si Si O O Si O Si O O O Si Si O O Si O O Si O O Si O O O O O O O O O O Si O Si Si O O Si O O O O O O O O Si O O O O O O O Hf Hf Hf Hf Hf Hf O Hf O Hf O O O O Hf O Hf O O O Hf O O Hf O O O O O O Hf Hf O O O O Hf Hf O O O O O O O O O O Hf O O O O O Hf Hf Hf Hf O Hf O Hf O O O O O Hf Zr O Zr Zr O O O O O O Zr Zr O O O O O O O Dy O Zr Dy", "tags": "10010000100000111011110111110010001010000100001011110011000110000111010121122221211111121222112222112211111121212121211121222121221122221212122111111111111111111111111", "positions_angstrom": [[1.486, 9.192, 12.484], [1.394, 6.51, 7.322], [8.62, 4.161, 5.064], [0.85, 5.755, 10.4], [8.257, 10.079, 8.604], [5.277, 7.773, 5.536], [3.845, 8.242, 6.104], [9.301, 0.424, 6.502], [5.12, 8.464, 9.909], [4.896, 7.31, 8.814], [1.675, 0.043, 8.69], [8.517, 4.153, 8.192], [9.757, 8.275, 7.236], [2.667, 0.768, 7.653], [8.63, 10.316, 10.196], [8.529, 5.485, 11.059], [9.055, 3.822, 13.658], [6.628, 7.547, 6.39], [4.268, 6.031, 9.64], [1.016, 10.235, 11.396], [3.942, 2.226, 9.694], [10.46, 4.183, 14.212], [4.367, 3.67, 6.107], [6.326, 1.173, 15.944], [10.157, 9.902, 10.582], [6.942, 8.03, 13.072], [8.351, 8.078, 12.241], [0.369, 0.915, 14.584], [2.022, 5.938, 5.939], [6.277, 7.185, 7.957], [8.229, 1.274, 10.746], [3.202, 4.806, 5.972], [3.911, 0.792, 6.642], [8.727, 9.536, 7.153], [6.452, 2.542, 9.539], [3.847, 7.892, 7.708], [1.32, 1.65, 13.567], [3.892, 2.138, 5.684], [4.679, 3.568, 7.696], [0.535, 7.675, 8.042], [0.061, 2.708, 6.233], [8.364, 7.087, 10.969], [7.195, 4.681, 5.734], [7.486, 8.92, 6.322], [1.434, 8.998, 8.286], [0.747, 5.16, 5.222], [4.745, 1.672, 16.021], [3.81, 9.864, 5.861], [0.232, 6.94, 9.462], [0.92, 1.273, 12.013], [7.128, 2.244, 15.097], [6.405, 2.589, 12.292], [7.202, 4.192, 7.272], [10.064, 4.243, 5.884], [7.818, 9.388, 11.309], [3.712, 6.049, 11.18], [5.148, 2.332, 8.625], [7.341, 6.294, 5.673], [0.371, 0.977, 8.488], [6.662, 1.753, 10.957], [2.137, 0.091, 10.241], [2.702, 7.331, 5.35], [9.688, 4.899, 7.335], [8.979, 2.593, 8.309], [5.714, 4.137, 5.256], [3.579, 4.557, 11.961], [10.133, 5.291, 11.406], [8.281, 4.832, 9.608], [9.943, 1.676, 7.357], [7.436, 5.051, 12.127], [5.21, 1.019, 7.638], [5.701, 0.457, 11.105], [9.915, 0.953, 23.936], [4.508, 9.37, 13.424], [2.725, 9.89, 20.276], [1.165, 3.346, 21.92], [2.918, 4.764, 22.401], [1.165, 2.101, 23.508], [8.171, 7.346, 23.511], [1.23, 5.204, 19.398], [6.417, 4.765, 22.4], [8.445, 0.669, 18.861], [0.137, 5.485, 17.658], [8.256, 8.175, 19.843], [1.187, 3.33, 13.355], [1.055, 7.946, 14.027], [9.682, 9.828, 20.181], [8.177, 8.595, 21.928], [7.052, 1.983, 19.657], [1.167, 5.874, 22.121], [9.918, 10.01, 22.414], [1.169, 8.596, 21.928], [3.366, 2.979, 17.009], [3.184, 4.082, 15.383], [9.921, 8.642, 23.89], [2.917, 8.644, 23.884], [8.166, 2.099, 23.506], [2.915, 3.396, 23.876], [4.635, 6.979, 12.101], [9.537, 7.123, 17.191], [9.916, 3.395, 23.881], [4.666, 0.626, 22.117], [6.91, 9.613, 19.515], [1.65, 3.528, 18.098], [5.858, 7.393, 16.417], [3.06, 4.529, 20.222], [4.728, 3.548, 19.78], [8.132, 3.633, 19.833], [4.668, 5.878, 22.113], [2.069, 6.973, 19.428], [6.414, 3.395, 23.872], [2.192, 9.392, 15.125], [2.915, 10.012, 22.41], [6.434, 9.084, 17.407], [2.922, 6.201, 23.929], [4.522, 9.52, 17.724], [8.169, 0.622, 22.122], [10.014, 7.397, 19.282], [1.36, 9.602, 18.089], [3.91, 1.937, 18.866], [2.916, 0.956, 23.932], [0.042, 8.282, 15.814], [1.164, 0.624, 22.123], [4.664, 3.352, 21.917], [6.416, 10.013, 22.409], [0.146, 3.531, 15.646], [6.418, 6.202, 23.928], [0.662, 5.667, 14.105], [8.172, 3.346, 21.92], [8.169, 5.875, 22.117], [1.113, 8.607, 19.828], [3.162, 0.113, 18.491], [4.665, 2.101, 23.502], [4.67, 7.348, 23.507], [9.917, 6.2, 23.933], [9.918, 4.761, 22.405], [9.59, 2.287, 19.327], [1.168, 7.347, 23.512], [2.374, 1.055, 16.726], [6.419, 8.644, 23.881], [7.419, 6.915, 18.457], [4.668, 8.6, 21.925], [6.414, 0.955, 23.93], [3.806, 0.026, 14.88], [6.715, 5.524, 16.908], [9.788, 1.141, 17.181], [10.132, 3.272, 17.492], [5.602, 9.092, 11.692], [2.917, 6.894, 14.258], [9.939, 4.749, 20.278], [4.889, 4.182, 17.806], [1.46, 4.402, 9.798], [9.67, 8.079, 13.128], [8.613, 9.055, 17.72], [7.086, 3.801, 13.681], [2.659, 5.009, 13.818], [5.965, 10.105, 15.466], [8.363, 6.119, 16.008], [7.014, 0.703, 17.341], [6.026, 5.138, 14.892], [2.911, 1.406, 13.722], [6.38, 4.632, 20.267], [2.094, 6.464, 11.274], [5.277, 7.257, 14.288], [8.168, 4.089, 17.809], [0.582, 10.341, 16.323], [2.429, 2.844, 10.826]]}, "structure_after_r2SCAN": {"cell_angstrom": [10.5, 10.5, 29.0], "elements": "O O O Si O O Si O O Si Si Si O O Si Si O Si O Si O Si Si Si O O Si O Si O O O Si Si O O Si O O Si O O Si O O O O O O O O O O Si O Si Si O O Si O O O O O O O O Si O O O O O O O Hf Hf Hf Hf Hf Hf O Hf O Hf O O O O Hf O Hf O O O Hf O O Hf O O O O O O Hf Hf O O O O Hf Hf O O O O O O O O O O Hf O O O O O Hf Hf Hf Hf O Hf O Hf O O O O O Hf Zr O Zr Zr O O O O O O Zr Zr O O O O O O O Dy O Zr Dy", "tags": "10010000100000111011110111110010001010000100001011110011000110000111010121122221211111121222112222112211111121212121211121222121221122221212122111111111111111111111111", "positions_angstrom": [[1.426, 9.338, 12.52], [1.394, 6.51, 7.322], [8.62, 4.161, 5.064], [0.827, 5.767, 10.413], [8.257, 10.079, 8.604], [5.277, 7.773, 5.536], [3.845, 8.242, 6.104], [9.301, 0.424, 6.502], [5.107, 8.466, 9.909], [4.896, 7.31, 8.814], [1.675, 0.043, 8.69], [8.517, 4.153, 8.192], [9.757, 8.275, 7.236], [2.667, 0.768, 7.653], [8.601, 10.358, 10.191], [8.501, 5.544, 11.035], [8.928, 4.079, 13.728], [6.628, 7.547, 6.39], [4.267, 6.039, 9.642], [0.964, 10.339, 11.391], [3.956, 2.214, 9.699], [10.38, 4.387, 14.194], [4.367, 3.67, 6.107], [6.198, 1.372, 15.921], [10.124, 9.948, 10.583], [6.868, 8.11, 13.054], [8.297, 8.15, 12.252], [0.284, 1.123, 14.522], [2.022, 5.938, 5.939], [6.277, 7.185, 7.957], [8.221, 1.32, 10.747], [3.202, 4.806, 5.972], [3.911, 0.792, 6.642], [8.727, 9.536, 7.153], [6.46, 2.587, 9.516], [3.847, 7.892, 7.708], [1.217, 1.848, 13.487], [3.892, 2.138, 5.684], [4.679, 3.568, 7.696], [0.535, 7.675, 8.042], [0.061, 2.708, 6.233], [8.364, 7.149, 10.988], [7.195, 4.681, 5.734], [7.486, 8.92, 6.322], [1.434, 8.998, 8.286], [0.747, 5.16, 5.222], [4.623, 1.889, 15.991], [3.81, 9.864, 5.861], [0.226, 6.948, 9.46], [0.837, 1.403, 11.942], [7.0, 2.419, 15.048], [6.373, 2.652, 12.274], [7.202, 4.192, 7.272], [10.064, 4.243, 5.884], [7.772, 9.438, 11.289], [3.697, 6.067, 11.17], [5.148, 2.332, 8.625], [7.341, 6.294, 5.673], [0.371, 0.977, 8.488], [6.66, 1.818, 10.947], [2.116, 0.117, 10.249], [2.702, 7.331, 5.35], [9.688, 4.899, 7.335], [8.979, 2.593, 8.309], [5.714, 4.137, 5.256], [3.565, 4.58, 11.937], [10.096, 5.326, 11.408], [8.291, 4.882, 9.582], [9.943, 1.676, 7.357], [7.342, 5.111, 12.032], [5.21, 1.019, 7.638], [5.698, 0.517, 11.058], [9.79, 1.303, 23.917], [4.442, 9.53, 13.364], [2.601, 10.256, 20.266], [1.041, 3.696, 21.901], [2.793, 5.114, 22.382], [1.04, 2.451, 23.489], [8.046, 7.696, 23.492], [1.102, 5.568, 19.389], [6.293, 5.115, 22.382], [8.377, 0.953, 18.804], [0.007, 5.79, 17.638], [8.164, 8.485, 19.852], [1.062, 3.518, 13.297], [0.979, 8.145, 14.089], [9.578, 10.149, 20.162], [8.052, 8.945, 21.91], [6.996, 2.248, 19.609], [1.042, 6.224, 22.102], [9.793, 10.36, 22.395], [1.044, 8.946, 21.909], [3.253, 3.271, 16.968], [3.079, 4.284, 15.277], [9.796, 8.992, 23.871], [2.792, 8.994, 23.865], [8.042, 2.449, 23.487], [2.79, 3.746, 23.857], [4.553, 6.998, 12.149], [9.408, 7.441, 17.199], [9.791, 3.745, 23.862], [4.541, 0.976, 22.098], [6.817, 9.897, 19.511], [1.574, 3.894, 18.066], [5.685, 7.621, 16.445], [2.924, 4.894, 20.21], [4.576, 3.915, 19.751], [8.024, 3.91, 19.813], [4.544, 6.228, 22.094], [1.975, 7.319, 19.411], [6.29, 3.745, 23.853], [2.154, 9.65, 15.134], [2.79, 10.362, 22.391], [6.313, 9.316, 17.433], [2.797, 6.551, 23.91], [4.455, 9.808, 17.822], [8.044, 0.972, 22.103], [9.927, 7.703, 19.288], [1.286, 9.906, 18.072], [3.796, 2.275, 18.851], [2.792, 1.306, 23.913], [-0.03, 8.568, 15.84], [1.04, 0.974, 22.104], [4.539, 3.702, 21.898], [6.291, 10.363, 22.39], [0.108, 3.746, 15.63], [6.294, 6.552, 23.909], [0.589, 5.866, 14.073], [8.048, 3.696, 21.901], [8.044, 6.225, 22.098], [1.016, 8.946, 19.814], [3.069, 0.438, 18.479], [4.54, 2.452, 23.483], [4.545, 7.698, 23.488], [9.792, 6.55, 23.914], [9.793, 5.111, 22.386], [9.515, 2.598, 19.269], [1.044, 7.697, 23.493], [2.245, 1.382, 16.732], [6.295, 8.994, 23.862], [7.332, 7.254, 18.424], [4.543, 8.95, 21.906], [6.289, 1.305, 23.911], [3.732, 0.25, 14.765], [6.613, 5.798, 16.902], [9.696, 1.427, 17.14], [10.062, 3.607, 17.484], [5.566, 9.174, 11.665], [2.813, 7.101, 14.293], [9.809, 5.07, 20.255], [4.765, 4.495, 17.762], [1.458, 4.425, 9.814], [9.6, 8.209, 13.158], [8.534, 9.368, 17.734], [6.964, 3.968, 13.647], [2.58, 5.237, 13.726], [5.83, 10.303, 15.454], [8.241, 6.465, 16.0], [6.904, 0.929, 17.309], [5.961, 5.354, 14.885], [2.819, 1.616, 13.593], [6.267, 4.931, 20.238], [2.071, 6.476, 11.296], [5.163, 7.452, 14.32], [8.067, 4.414, 17.792], [0.503, 10.647, 16.322], [2.456, 2.879, 10.841]]}, "notes_on_the_results": {"known_limit": "Where our DFT code holds a lanthanide's 4f shell in the core, it uses pslibrary's PAW files with an added f projector. That projector was set by agreement with VASP, so a repeat in VASP isn't wholly independent. "}, "run_times": ["melt and quench of 2 cells with the learned potential PET-MAD, 64 runs (167 atoms): 2,020 to 5,222 s each on 4 vCPUs (AMD EPYC, Intel Xeon).", "r²SCAN relaxation in our DFT code, 128 runs (167 atoms): 122 to 805 s each on 16 vCPUs (AMD EPYC, Intel Xeon).", "HSE06 single point in our DFT code, 4 runs (167 atoms): 458 to 646 s each on 16 vCPUs (AMD EPYC)."]}